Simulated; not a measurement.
{"formula": "Sc2Pt3Cu4", "space_group": "C2/m", "property": "Bader charges", "method": {"name": "r²SCAN, with Bader's analysis of the density", "program": "our DFT code", "known_error": "In our tests on over 100 crystals, our DFT code's and VASP's mean charges of an element differed by 0.01 e in the median, and by about 0.3 e at most, in perchlorates, where our DFT code's match a calculation with all the electrons."}, "notes": ["Sites are numbered by element in the order of the structure's list, and are given only where an element's atoms differ by 0.05 e or more.", "A Bader charge is not an oxidation state: in a salt it's usually smaller, and in an alloy it also counts how the atoms share the space.", "Our own script averages the atoms' charges, and gives any maximum of the density on a bond between two like atoms of a non-metal or metalloid to those atoms.", "Electrons between the atoms, as in an electride, count as an atom's unless the density has a maximum there.", "The values leave out spin–orbit coupling."], "structure": {"cell": {"a": 8.798, "b": 3.855, "c": 8.215, "beta": 109.85}, "sites": [["Sc", "4i", 0.3329, 0, 0.7741], ["Pt", "2a", 0, 0, 0], ["Pt", "4i", 0.3372, 0, 0.4358], ["Cu", "4i", 0.0025, 0, 0.6655], ["Cu", "4i", 0.3322, 0, 0.1051]], "relaxed_in": "r²SCAN", "starting_structure": "a calculated one from the Alexandria database"}, "values": {"mean_charges_e": {"Sc": 1.64, "Pt": -1.02, "Cu": -0.05}, "charges_of_unlike_sites_e": {"Pt1": -1.21, "Pt2": -0.92, "Cu1": 0.04, "Cu2": -0.14}, "mean_basin_volumes_Å3": {"Sc": 9.5, "Pt": 20.2, "Cu": 12.9}}, "ground_state": {"method": "r²SCAN", "program": "our DFT code", "energy_above_hull_meV_per_atom": 95, "magnetic_order": "none"}, "run_times": {"this_property": ["Our DFT code, r²SCAN single point with Bader charges (9 atoms, 675 k-points): 30 s on 16 vCPUs (Intel Xeon)."]}}